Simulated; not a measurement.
{"formula": "Nb2CAs", "space_group": "P6_3/mmc", "property": "the optical frequencies, with the atoms that move in each", "method": {"name": "lattice dynamics at Γ, starting from the crystal as relaxed in r²SCAN+rVV10", "program": "our DFT code", "run_in": "r²SCAN+rVV10", "as_run": ["Our DFT code calculated the vibrations at Γ from displacements in r²SCAN+rVV10, for the relaxed crystal."], "in_general": "The harmonic frequencies at the zone centre of the primitive cell are calculated in the ground state's own method and magnetic order, for a metal or an insulator. They leave out the longitudinal shift, anharmonicity and the rest of the zone, so they can't show that a crystal is stable. Against 15 or more crystals' measurements, r²SCAN's and HSE06's highest frequency was typically 2 or 3% off, more if soft. Our DFT code gives the force constants, or VASP the forces on displaced atoms, from which our own scripts take them. The scripts impose the crystal's symmetry and the acoustic sum rule, and find the modes."}, "notes": ["Our DFT code calculated the vibrations at Γ from displacements in r²SCAN+rVV10, for the relaxed crystal."], "values": {"lowest_optical_vibration_at_Γ_in_cm⁻¹": 115, "highest_vibration_at_Γ_without_the_longitudinal_shift_in_cm⁻¹": 606}, "structure": {"cell": {"a": 3.334, "c": 11.866}, "sites": [["Nb", "4f", "1/3", "2/3", 0.5945], ["C", "2a", 0, 0, 0], ["As", "2c", "1/3", "2/3", 0.25]], "relaxed_in": "r²SCAN+rVV10", "starting_structure": "a calculated one from the Materials Project"}, "notes_on_the_results": {"notes": ["Optical vibrations at Γ in cm⁻¹, each with the element that has the largest share of its kinetic energy: 115 (×2, 94% Nb), 134 (×2, 65% As), 158 (97% Nb), 193 (59% As), 197 (×2, 100% Nb), 207 (×2, 72% As), 238 (×2, 65% Nb), 257 (71% As), 279 (100% Nb), 287 (59% Nb), 534 (96% C), 537 (97% C), 598 (×2, 94% C), 606 (×2, 94% C).", "Each element's frequency in cm⁻¹, if one of its atoms moved in every primitive cell, all in step, with the other atoms held, as a root mean square over sites and directions: Nb 203, C 566 and As 197. That leaves out the forces between an atom and its own copies, the nearest 3.3 Å away, so an atom that moved alone could be far faster. The root mean square of all the frequencies at Γ, with the three acoustic ones as zero, is 332 cm⁻¹."]}, "run_times": {"this_calculation": ["Our DFT code, r²SCAN+rVV10 finite-difference Γ-point phonons with their ground state (8 atoms, 1,125 k-points): 1.9 min on 16 vCPUs (AMD EPYC)."]}}